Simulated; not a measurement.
{"formula": "Pd3P2S8", "space_group": "P-3m1", "property": "the band gap in LAK, TASK, mTASK or HLE17, semilocal stand-ins for a hybrid", "method": {"name": "a meta-GGA made for gaps, starting from the crystal as relaxed in r²SCAN+rVV10", "program": "VASP 6.6.1", "settings": {"functional": "LAK"}, "run_in": "LAK", "in_general": "Each meta-GGA is self-consistent on the ground state's structure and magnetic order, without spin–orbit coupling. In our tests against measured gaps, mean errors for s–p semiconductors and wide-gap insulators were: TASK +0.1 and −0.5 eV, mTASK +0.4 and +0.5, LAK −0.2 and −2.4, HLE17 −0.3 and −1.7, and r²SCAN −0.6 and −2.5. All were low for oxides with empty d shells, and TASK averaged −0.7 in oxides and fluorides. VASP gives the levels, and our own scripts find the band edges. Any check in GPAW calls Libxc through a wrapper of our own for LAK and HLE17, and makes some of its PAW files afresh."}, "values": {"band_gap_in_LAK_in_eV": 1.83, "excess_of_the_least_direct_gap_over_the_band_gap_in_LAK_in_eV": 0.14}, "structure": {"cell": {"a": 6.882, "c": 7.242}, "sites": [["Pd", "3e", 0.5, 0, 0], ["P", "2d", "1/3", "2/3", 0.3333], ["S", "2d", "1/3", "2/3", 0.5972], ["S", "6i", 0.1794, 0.8206, 0.1872]], "relaxed_in": "r²SCAN+rVV10", "starting_structure": "a measured one from the Crystallography Open Database"}, "notes_on_the_results": {"notes": ["Band gap in LAK, by VASP, on the structure that r²SCAN+rVV10 gave: 1.83 eV, indirect, from A to K. The least direct gap is 1.97 eV, at K.", "Band gap in r²SCAN+rVV10 itself, by our DFT code in the ground state: 1.69 eV, indirect, from A to K."]}, "run_times": {"this_calculation": ["VASP, LAK ground state and band-edge search (13 atoms, 48 k-points): 4.6 min on 16 vCPUs (AMD EPYC)."]}}